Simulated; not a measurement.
{"formula": "SiTe", "space_group": "Cm", "property": "Seebeck coefficient against doping and temperature", "of": {"carriers": "holes"}, "method": {"name": "Boltzmann equation at a constant relaxation time, on HSE06's bands with spin–orbit coupling, as our own script fitted them to its levels and r²SCAN's", "program": "The DFT code and BoltzTraP2 26.3.1", "known_error": "In our tests on 16 doped crystals with gaps under 1 eV in r²SCAN, it missed 66 measured coefficients by 20 μV/K in the median, and nine in ten by under 70."}, "notes": ["BoltzTraP2 interpolated the bands from 619 k-points that symmetry leaves distinct, and misses further points near the edges by about 1 meV.", "Each mass is that of one parabolic band with as many holes and the same conductivity or Seebeck coefficient. Those are of the holes alone, and count the undoped crystal's own among them.", "The values without an axis are for grains of all orientations side by side. In so low a symmetry the axes are the conductivity's principal ones, which are found anew at each doping and temperature.", "While one sign of carrier conducts, the coefficient depends on how the relaxation time changes with energy, and not on its length. The second set of values has scattering in proportion to the density of states, which in doped crystals missed measurements by more, nearly always falling short, and sometimes had the wrong sign.", "The highest power factor is sought among the dopings of 10¹⁷ to 10²¹ per cm³ that give the coefficient the carriers' own sign, and leave the Fermi level within 0.5 eV of the gap.", "Doping only moves the Fermi level in the static crystal's bands, which is crude at 10²¹ per cm³. Phonon drag and polarons are left out, and whether the crystal can be so doped or so heated isn't calculated.", "The remaining notes are on the crystal's structure and ground state.", "Without spin–orbit coupling, a narrow gap in r²SCAN+rVV10 of a compound of Sb, Te, Hg or Tl can be too wide as well as too narrow."], "caution": "Some of these results are doubtful; see the notes after them.", "values": {"net_doping_per_cm3": [1e+18, 1e+19, 1e+20, 1e+21], "seebeck_coefficient_microvolt_per_K": {"300 K": [552, 354, 166, 44], "600 K": [636, 439, 245, 84], "900 K": [305, 480, 292, 116]}, "seebeck_coefficient_with_scattering_by_density_of_states_microvolt_per_K": {"300 K": [503, 306, 122, 61], "600 K": [598, 402, 213, 76], "900 K": [191, 449, 266, 95]}, "seebeck_coefficient_by_axis_microvolt_per_K": {"best conducting": {"300 K": [546, 349, 160, 43], "600 K": [630, 432, 239, 85], "900 K": [283, 477, 290, 120]}, "second": {"300 K": [572, 375, 187, 49], "600 K": [658, 461, 265, 85], "900 K": [388, 493, 302, 109]}, "third": {"300 K": [562, 364, 171, 23], "600 K": [626, 428, 231, 57], "900 K": [250, 458, 269, 89]}}, "conductivity_over_relaxation_time_1e18_per_ohm_m_s": {"300 K": [0.049, 0.49, 4.6, 31], "600 K": [0.04, 0.4, 3.9, 32], "900 K": [0.061, 0.37, 3.6, 32]}, "conductivity_over_relaxation_time_by_axis_1e18_per_ohm_m_s": {"best conducting": {"300 K": [0.11, 1.1, 10, 63], "600 K": [0.088, 0.88, 8.4, 66], "900 K": [0.13, 0.78, 7.6, 67]}, "second": {"300 K": [0.027, 0.27, 2.7, 25], "600 K": [0.027, 0.27, 2.7, 26], "900 K": [0.041, 0.27, 2.6, 25]}, "third": {"300 K": [0.0073, 0.073, 0.72, 3.9], "600 K": [0.006, 0.06, 0.58, 3.8], "900 K": [0.0086, 0.051, 0.49, 3.6]}}, "undoped_seebeck_coefficient_microvolt_per_K": {"600 K": -215, "900 K": -164}, "undoped_seebeck_coefficient_with_scattering_by_density_of_states_microvolt_per_K": {"600 K": -440, "900 K": -245}, "undoped_seebeck_coefficient_by_axis_microvolt_per_K": {"best conducting": {"600 K": -240, "900 K": -191}, "second": {"600 K": -132, "900 K": -50}, "third": {"600 K": -194, "900 K": -234}}, "undoped_conductivity_over_relaxation_time_1e18_per_ohm_m_s": {"600 K": 0.0015, "900 K": 0.054}, "undoped_conductivity_over_relaxation_time_by_axis_1e18_per_ohm_m_s": {"best conducting": {"600 K": 0.0033, "900 K": 0.12}, "second": {"600 K": 0.00092, "900 K": 0.033}, "third": {"600 K": 0.00022, "900 K": 0.008}}, "undoped_carriers_of_each_sign_per_cm3": {"600 K": 1.4e+16, "900 K": 5.7e+17}, "fermi_level_below_the_valence_band_top_eV": {"300 K": [-0.1, -0.04, 0.03, 0.19], "600 K": [-0.27, -0.15, -0.02, 0.19], "900 K": [-0.43, -0.27, -0.08, 0.18]}, "conductivity_mass_in_electron_masses": {"300 K": [0.57, 0.58, 0.61, 0.92], "600 K": [0.7, 0.7, 0.73, 0.89], "900 K": [0.78, 0.78, 0.79, 0.88]}, "seebeck_mass_in_electron_masses": {"300 K": [1.6, 1.6, 1.5, 1.5], "600 K": [1.5, 1.5, 1.5, 1.5], "900 K": [1.5, 1.5, 1.5, 1.4]}, "highest_power_factor_over_relaxation_time_1e10_W_per_m_K2_s": {"300 K": 13, "600 K": 28, "900 K": 45}, "doping_at_that_power_factor_per_cm3": {"300 K": 1e+20, "600 K": 3e+20, "900 K": 6e+20}, "seebeck_coefficient_at_that_power_factor_microvolt_per_K": {"300 K": 158, "600 K": 162, "900 K": 156}, "gap_of_these_bands_eV": 0.92}, "structure": {"cell": {"a": 4.872, "b": 13.994, "c": 4.088, "beta": 118.09}, "sites": [["Si", "2a", 0, 0, 0], ["Si", "2a", 0.2804, 0, 0.6528], ["Te", "4b", 0.1362, 0.3577, 0.7643]], "relaxed_in": "r²SCAN+rVV10", "starting_structure": "a calculated one from the Alexandria database"}, "ground_state": {"method": "r²SCAN+rVV10", "program": "dft", "energy_above_hull_meV_per_atom": 113, "magnetic_order": "none"}, "notes_on_the_results": {"notes": ["The bands are r²SCAN's, corrected by a fit to HSE06's own levels at 72 k-points. Near the edges the fit misses a point that is left out of it by about 6 meV, on average.", "The bands have a gap of 0.92 eV, against a gap of 0.62 eV in r²SCAN with spin–orbit coupling.", "Within 0.3 eV of their top, the valence bands have maxima at a point near k = (0.51, 0.01, −0.09) (2 valleys) and at the zone-boundary point k = (0, 1, 0) (one valley, 0.27 eV lower). Here k is in the reciprocal axes of the conventional cell. Valleys with a barrier of under 15 meV between them count as one.", "The undoped crystal's own electrons and holes change the coefficient by 10 μV/K or more up to 10¹⁸ per cm³ at 900 K, and the second set's often at heavier doping and lower temperature too. Those values hang on the gap, and on giving electrons and holes the same relaxation time.", "The undoped values hang on the gap, and the coefficient above all on the assumption that electrons and holes have the same relaxation time. At 600 K they hold only for a perfect crystal, since a real one's defects can outnumber so few carriers. At 300 K the gap is too wide for the sums to give them.", "The remaining notes are on the crystal's structure and ground state.", "Another structure of this formula, one from Alexandria in space group Cmc2_1, lies 55 meV per atom below the crystal."]}, "run_times": {"this_property": ["r²SCAN single point, 2 runs (4 atoms): 7 s (90 k-points) and 12 s (320 k-points) on 4 vCPUs (AMD EPYC).", "r²SCAN single point with band energies, 4 runs (4 atoms, 189 k-points): from 8 s (bands at 30 k-points) to 20 s (bands at 304 k-points) on 4 vCPUs (AMD EPYC), summing to 49 s.", "r²SCAN+SOC single point with band energies, 5 runs (4 atoms, 168 k-points): from 6 s (bands at 24 k-points) to 29 s (bands at 266 k-points) on 16 vCPUs, summing to 86 s.", "r²SCAN+SOC single point with band energies (4 atoms, 168 k-points, bands at 8 k-points): 49 s on 4 vCPUs (Intel Xeon).", "Gaussian-process model of a hybrid's correction to the bands, 3 runs: 2 to 5 s each on 4 vCPUs, summing to 12 s.", "HSE06+SOC single point with band energies, 2 runs (4 atoms, 60 k-points, light settings): 67 s (bands at 20 k-points) and 71 s (bands at 28 k-points) on 16 vCPUs (Intel Xeon).", "BoltzTraP2, band interpolation and Boltzmann transport (4 atoms, 10 bands, 619 irreducible k-points): 10 s on 4 vCPUs (Intel Xeon).", "BoltzTraP2, band interpolation and search for valleys (4 atoms, 10 bands, 619 irreducible k-points): 7 s on 4 vCPUs (Intel Xeon).", "Together these used 69 vCPU-minutes."]}}